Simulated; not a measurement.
{"formula": "Sr4GaON3", "space_group": "Pbca", "property": "Bader charges", "method": {"name": "r²SCAN, with Bader's analysis of the density", "program": "our DFT code", "known_error": "In our tests on over 100 crystals, our DFT code's and VASP's mean charges of an element differed by 0.01 e in the median, and by about 0.3 e at most, in perchlorates, where our DFT code's match a calculation with all the electrons."}, "notes": ["A Bader charge is not an oxidation state: in a salt it's usually smaller, and in an alloy it also counts how the atoms share the space.", "Our own script averages the atoms' charges, and gives any maximum of the density on a bond between two like atoms of a non-metal or metalloid to those atoms.", "The remaining notes are on the crystal's structure and ground state.", "The gap in r²SCAN is typically 20 to 30% too narrow, by our tests."], "structure": {"cell": {"a": 7.317, "b": 23.614, "c": 7.379}, "sites": [["Sr", "8c", 0.0439, 0.063, 0.1424], ["Sr", "8c", 0.0302, 0.7563, 0.7407], ["Sr", "8c", 0.1161, 0.5579, 0.8496], ["Sr", "8c", 0.2171, 0.1444, 0.5147], ["Ga", "8c", 0.2243, 0.1709, -0.0076], ["O", "8c", 0.254, 0.0259, 0.5263], ["N", "8c", 0.0702, 0.1253, 0.8468], ["N", "8c", 0.1225, 0.6277, 0.1491], ["N", "8c", 0.2217, 0.2497, 0.4987]], "relaxed_in": "r²SCAN", "starting_structure": "a measured one from the Crystallography Open Database"}, "values": {"mean_charges_e": {"Sr": 1.46, "Ga": 1.19, "O": -1.55, "N": -1.83}, "mean_basin_volumes_Å3": {"Sr": 17.7, "Ga": 13.2, "O": 20.0, "N": 18.4}}, "ground_state": {"method": "r²SCAN", "program": "our DFT code", "energy_above_hull_meV_per_atom": 65, "magnetic_order": "none"}, "run_times": {"this_property": ["Our DFT code, r²SCAN single point with Bader charges (72 atoms, 32 k-points): 71 s on 16 vCPUs (AMD EPYC)."]}}